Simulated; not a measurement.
{"formula": "Rh2AgSi", "space_group": "P4/mmm", "property": "optical response and colour of a metal", "method": {"name": "r²SCAN", "program": "dft", "known_error": "In our tests on 21 metals, its reflectance near 633 nm missed the measured one by 4 percentage points in the median, but by 19 to 28 in copper, TiN and AuAl₂, and in an earlier test by 38 in VN."}, "notes": ["The spectrum is that of independent particles, without local fields or spin–orbit coupling. The free electrons' damping isn't calculated, but taken as 0.1 eV. The transitions between bands are smeared by 0.1 eV, and their lifetimes, which would smooth peaks and dips, are left out.", "A reflectance is a flat surface's at normal incidence, and the colour is that of its mirror reflection in daylight. They and ε are means over polarisations. The film is free-standing and has that mean ε, and the sunlight is AM1.5G. The sphere is far smaller than the wavelength, and a value for a range is a mean over photon energy. The dip is the lowest clear local minimum from 390 to 750 nm, and its place is only rough.", "r²SCAN puts the filled d bands of Ag too high, so any transitions from them begin too low, in a true metal by some tenths of an eV.", "The lowest plasmon is taken as the first energy at which ε₁ rises through zero with an ε₂ under 2, or under 5 if that zero is sharp. The strongest peak of energy loss can lie far higher. Over 8 eV ε₁ often grazes zero, so the plasmon can be many eV wide, and another zero could have counted. Its energy hasn't been tested against measurement."], "structure": {"cell": {"a": 2.868, "c": 6.839}, "sites": [["Rh", "2g", 0, 0, 0.2983], ["Ag", "1c", 0.5, 0.5, 0], ["Si", "1d", 0.5, 0.5, 0.5]], "relaxed_in": "r²SCAN", "starting_structure": "a calculated one from the Alexandria database"}, "values": {"unscreened_plasma_energy_of_free_electrons_eV": 5.62, "least_unscreened_plasma_energy_over_polarisations_eV": 4.68, "polarisation_of_plasmon_and_onset": "across c", "lowest_plasmon_eV": 18.21, "interband_onset_eV": null, "reflectance_percent": {"450 nm": 47, "550 nm": 52, "633 nm": 58, "650 nm": 58}, "permittivity_at_633_nm": {"ε1": -4.5, "ε2": 18}, "dip_in_reflectance": {"wavelength_nm": 450, "reflectance_percent": 47}, "interband_ε2": {"0.5 eV": 37, "0.75 eV": 26, "1 eV": 25, "1.25 eV": 22, "1.5 eV": 23, "2 eV": 17, "3 eV": 15, "5 eV": 5.6}, "plasmonic_quality_−ε1/ε2_at_633_nm": 0.26, "colour_CIELAB": {"L*": 77, "a*": 4, "b*": 5, "C*": 6}, "sunlight_absorbed_by_an_opaque_piece_percent": 40, "daylight_through_a_10_nm_film_percent": 29, "width_of_hyperbolic_range_eV": 0.0, "absorption_of_a_small_sphere_in_water_um2_per_um3": {"400 to 700 nm": 17, "700 to 1350 nm": 5.8}, "mean_interband_ε2_from_800_to_2500_nm": 26}, "ground_state": {"method": "r²SCAN", "program": "dft", "energy_above_hull_meV_per_atom": 80, "magnetic_order": "none"}, "notes_on_the_results": {"notes": ["The free electrons' plasma energy is 5.62 eV (6.0 across c and 4.7 along c). The plasmon is given for light polarised across c, where the crystal conducts best. That polarisation's ε₁ first rises through zero at 2.44 eV, but with an ε₂ of 16 that is too damped to count as a plasmon. The lowest zero that is sharp, or has little loss, is the plasmon at 18.21 eV.", "For light polarised across c, the ε₂ of the transitions between bands is already over 1 at 0.3 eV, the lowest energy that is looked at, so no onset is given. A clear window, in which it stays under 1 just above the plasmon, is looked for only where the plasmon lies under 5 eV.", "At 633 nm, depending on the polarisation, it reflects 56% across c and 61% along c, a contrast of 5 points.", "The absorption of a small sphere of it in water has no strong, clear peak between 0.5 and 5 eV, but rises to 63 μm² per μm³ by 5 eV. The sphere's plasmon needs ε₁ near −3.5 and a small ε₂.", "From 2.68 eV to 4.01 eV, ε₁ is negative for one polarisation and positive for another, and that is the widest of several such stretches. But to count as hyperbolic it has to be larger in size than ε₂ in both, and no such range is 0.05 eV wide. Within that stretch it comes nearest at 3.16 eV, where ε is −6.6 + 14i across c and 2.0 + 9.4i along c."]}, "run_times": {"this_property": ["r²SCAN single point with independent-particle optics (4 atoms, 1,024 k-points, 59 bands, k·p interpolation between the k-points): 40 s on 4 vCPUs (Intel Xeon)."]}}